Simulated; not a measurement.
{"formula": "C9H10O4", "space_group": "P-1", "property": "electric field gradients and quadrupole couplings", "method": {"name": "r²SCAN+rVV10", "program": "dft", "known_error": "In our tests on 74 crystals, 83 quadrupole couplings of various elements lay typically 10% from the measured ones, and within 25% four times in five, though small ones can be far off."}, "notes": ["The gradients are for atoms at rest. Vzz is the tensor's principal value of largest size. A coupling is the size of eQVzz/h, for the isotope's tabulated quadrupole moment Q (Stone, IAEA, INDC(NDS)-0833, 2021). A site's number counts its element's sites in the structure's order.", "Our tests had no ²H. Where water or a CH₃, NH₃ or NH₄ group turns, a measured coupling is an average, and can be far smaller.", "The remaining notes are on the crystal's structure and ground state.", "In a crystal of molecules, the gap in r²SCAN+rVV10 was typically 35 to 45% narrower than by G₀W₀ in our tests."], "caution": "Some of these results are doubtful; see the notes after them.", "structure": {"cell": {"a": 6.656, "b": 7.651, "c": 7.798, "alpha": 95.67, "beta": 94.68, "gamma": 96.46}, "sites": [["C", "2i", 0.0239, 0.343, 0.3318], ["C", "2i", 0.0508, 0.8237, 0.6258], ["C", "2i", 0.1078, 0.5684, 0.7725], ["C", "2i", 0.1791, 0.3219, 0.9157], ["C", "2i", 0.2327, 0.4105, 0.4013], ["C", "2i", 0.2441, 0.906, 0.6797], ["C", "2i", 0.3036, 0.6491, 0.8263], ["C", "2i", 0.3523, 0.9577, 0.2134], ["C", "2i", 0.3723, 0.8157, 0.7806], ["H", "2i", 0.0524, 0.1121, 0.4539], ["H", "2i", 0.0977, 0.1964, 0.9387], ["H", "2i", 0.1942, 0.9366, 0.1608], ["H", "2i", 0.2288, 0.4007, 0.0393], ["H", "2i", 0.3095, 0.2975, 0.8443], ["H", "2i", 0.2931, 0.0359, 0.6436], ["H", "2i", 0.361, 0.9647, 0.3544], ["H", "2i", 0.4089, 0.5844, 0.9032], ["H", "2i", 0.43, 0.8489, 0.1614], ["H", "2i", 0.4525, 0.5963, 0.4124], ["O", "2i", 0.0396, 0.4076, 0.8148], ["O", "2i", 0.3114, 0.5599, 0.3505], ["O", "2i", 0.33, 0.3286, 0.503], ["O", "2i", 0.435, 0.1215, 0.1593]], "relaxed_in": "r²SCAN+rVV10", "starting_structure": "a measured one from the Crystallography Open Database"}, "values": {"sites": {"C1": {"Vzz_1e21_V_per_m2": -0.95, "asymmetry": 0.14}, "C2": {"Vzz_1e21_V_per_m2": 3.57, "asymmetry": 0.11}, "C3": {"Vzz_1e21_V_per_m2": -3.34, "asymmetry": 0.1}, "C4": {"Vzz_1e21_V_per_m2": 4.54, "asymmetry": 0.05}, "C5": {"Vzz_1e21_V_per_m2": 3.47, "asymmetry": 0.83}, "C6": {"Vzz_1e21_V_per_m2": 1.48, "asymmetry": 0.4}, "C7": {"Vzz_1e21_V_per_m2": 0.91, "asymmetry": 0.04}, "C8": {"Vzz_1e21_V_per_m2": 4.68, "asymmetry": 0.02}, "C9": {"Vzz_1e21_V_per_m2": -3.74, "asymmetry": 0.15}, "H1": {"Vzz_1e21_V_per_m2": 2.92, "asymmetry": 0.05, "isotope": "2H", "quadrupole_coupling_size_MHz": 0.202, "highest_NQR_line_MHz": 0.154}, "H2": {"Vzz_1e21_V_per_m2": 2.84, "asymmetry": 0.09, "isotope": "2H", "quadrupole_coupling_size_MHz": 0.196, "highest_NQR_line_MHz": 0.152}, "H3": {"Vzz_1e21_V_per_m2": 2.85, "asymmetry": 0.09, "isotope": "2H", "quadrupole_coupling_size_MHz": 0.197, "highest_NQR_line_MHz": 0.152}, "H4": {"Vzz_1e21_V_per_m2": 2.68, "asymmetry": 0.06, "isotope": "2H", "quadrupole_coupling_size_MHz": 0.185, "highest_NQR_line_MHz": 0.142}, "H5": {"Vzz_1e21_V_per_m2": 2.73, "asymmetry": 0.07, "isotope": "2H", "quadrupole_coupling_size_MHz": 0.188, "highest_NQR_line_MHz": 0.144}, "H6": {"Vzz_1e21_V_per_m2": 2.85, "asymmetry": 0.1, "isotope": "2H", "quadrupole_coupling_size_MHz": 0.197, "highest_NQR_line_MHz": 0.153}, "H7": {"Vzz_1e21_V_per_m2": 2.71, "asymmetry": 0.07, "isotope": "2H", "quadrupole_coupling_size_MHz": 0.187, "highest_NQR_line_MHz": 0.144}, "H8": {"Vzz_1e21_V_per_m2": 2.99, "asymmetry": 0.11, "isotope": "2H", "quadrupole_coupling_size_MHz": 0.207, "highest_NQR_line_MHz": 0.161}, "H9": {"Vzz_1e21_V_per_m2": 2.76, "asymmetry": 0.07, "isotope": "2H", "quadrupole_coupling_size_MHz": 0.191, "highest_NQR_line_MHz": 0.146}, "H10": {"Vzz_1e21_V_per_m2": 2.17, "asymmetry": 0.18, "isotope": "2H", "quadrupole_coupling_size_MHz": 0.15, "highest_NQR_line_MHz": 0.119}, "O1": {"Vzz_1e21_V_per_m2": 17.2, "asymmetry": 0.55, "Vzz_axis": "at 31° to its shortest bond (to C)", "isotope": "17O", "quadrupole_coupling_size_MHz": 10.7, "highest_NQR_line_MHz": 3.04}, "O2": {"Vzz_1e21_V_per_m2": 12.6, "asymmetry": 0.14, "Vzz_axis": "at 47° to the line to its nearest atom, an H", "isotope": "17O", "quadrupole_coupling_size_MHz": 7.79, "highest_NQR_line_MHz": 2.33}, "O3": {"Vzz_1e21_V_per_m2": -12.3, "asymmetry": 0.62, "Vzz_axis": "at 86° to its shortest bond (to C)", "isotope": "17O", "quadrupole_coupling_size_MHz": 7.59, "highest_NQR_line_MHz": 2.14}, "O4": {"Vzz_1e21_V_per_m2": 16.9, "asymmetry": 0.64, "Vzz_axis": "at 31° to its shortest bond (to C)", "isotope": "17O", "quadrupole_coupling_size_MHz": 10.5, "highest_NQR_line_MHz": 2.94}}}, "ground_state": {"method": "r²SCAN+rVV10", "program": "dft", "energy_above_hull_meV_per_atom": 214, "magnetic_order": "none"}, "notes_on_the_results": {"notes": ["By Löwdin's projections, O1's p orbital along the axis of Vzz holds 1.25 electrons, and the two across it 1.72 each on average; O2's p orbital along the axis of Vzz holds 1.36 electrons, and the two across it 1.73 each on average; O4's p orbital along the axis of Vzz holds 1.25 electrons, and the two across it 1.72 each on average. These counts move charge from anions to cations, so they compare only between sites with like neighbours, and to about 0.03 electron. In our tests such counts followed large changes of a gradient, but not always those of about 10%.", "Where the asymmetry is near 1, Vzz's sign and axis say little."]}, "run_times": {"this_property": ["r²SCAN+rVV10 single point with electric field gradients (46 atoms, 120 k-points): 24 s on 16 vCPUs (Intel Xeon).", "r²SCAN+rVV10 single point (46 atoms, 120 k-points): 37 s on 16 vCPUs (Intel Xeon).", "Together these used 16 vCPU-minutes."]}}